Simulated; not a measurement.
{"material": "bilayer AlOCl", "family": "bilayers of layered halides, oxides and other crystals", "design": {"layer": "AlOCl"}, "joint": "bilayer AlOCl", "method": "Two layers in vacuum, at 0 K, with their atoms and lattice relaxed in r²SCAN+rVV10 (PAW, 500 eV, and 700 eV for the lattice). They are also pressed up to 1.2 Å closer and relaxed again, and the lower minimum is kept. Stiffnesses are those between the layers' centres of mass, with each plane of atoms free to move as a whole, and that for shear is the mean of two directions. The parted layers keep the joint's lattice. Where a crystal has two unlike gaps that alternate, only one is calculated. Band gaps are found on a k-mesh, where any spin–orbit shift is r²SCAN's, and any shift to HSE06 is interpolated from a mesh that may be coarser. Energies and forces have no spin–orbit coupling or dipole correction. No other stacking, magnetic order or charge-density wave is sought.", "check_against_measurements": {"summary": "The gap was compared with those of 43 bulk crystals (Crystallography Open Database), 36 of them with halogens outermost. On the 40 that gave a value it was 0.02 Å too wide on average, and 0.11 Å off in a change between two of them, against 1.0 Å for predicting none. Only three had gaps under 2 Å, which came out about 0.16 Å too narrow, and without them the error is 0.09 Å against 0.46. All but one had at most 8 atoms in a layer's cell, as only half of the list does. The comparison leaves out hydroxides, which are unchecked, and five layers with pnictogens outermost that had been compared earlier, one of which was 1.1 Å wider than its bulk crystal. The stiffnesses were compared with 13 crystals' each, nearly all from a bulk crystal's elastic constants or vibrations, which needn't be a bilayer's. A change in the shear stiffness was off by a factor of 2.3, against 2.7 for predicting none, and one in the normal stiffness by a factor of 2.6, which is no better than predicting none. Without that same pnictogen the factors are 1.5 and 1.9. The work of separation is unchecked.", "properties": {"gap between the layers": {"bar": "met", "least_change_taken_as_resolved": "0.35 Å"}}, "failed": {"normal stiffness": "an error in a change of 0.96 in the logarithm, against a bar of 0.25 and 0.88 for predicting no change"}}, "start": "The layers began as they lie in a library's structure of the crystal, in space group 59, which a learned potential had relaxed. Their gap began at 2.97 Å. Once relaxed, they were pressed 1.2 Å closer and relaxed again, which led to the same energy, within 0.002 J/m².", "spins": "The calculation has no spin polarisation.", "k_mesh": [17, 15], "values": {"normal_stiffness_GPa_per_nm": 47.6, "breathing_mode_per_cm": 34.2, "breathing_mode_share_of_rigid_motion": 1.0, "shear_stiffness_GPa_per_nm": 18.7, "shear_modes_per_cm": [20.7, 22.1], "gap_between_outermost_nuclei_angstrom": 2.811, "nearest_atoms": "Cl–Cl", "nearest_distance_angstrom": 3.69, "work_of_separation_J_per_m2": 0.231, "rigid_pull_angstrom_and_J_per_m2": [[-0.3595, 0.0467], [-0.1795, 0.0097], [0.0005, 0.0], [0.1805, 0.0068], [0.3605, 0.0224], [0.5405, 0.0421], [0.7205, 0.0627], [0.9005, 0.0825], [1.0805, 0.1005]], "one_layer_as_it_lies_in_the_joint": {"method": "HSE06 without spin–orbit coupling", "band_gap_eV": 7.5}, "bilayer": {"method": "HSE06 without spin–orbit coupling", "band_gap_eV": 7.46}}, "structure_before_relaxing": {"lattice_angstrom": [[3.1824, 0.0, 0.0], [0.0, 3.665, 0.0], [0.0, 0.0, 27.0]], "symbols": ["Al", "O", "Al", "Cl", "O", "Cl", "Al", "O", "Al", "Cl", "O", "Cl"], "positions_angstrom": [[1.591, 0.0, 8.686], [1.591, 1.832, 9.123], [0.0, 1.832, 10.339], [0.0, 0.0, 7.008], [0.0, 0.0, 9.902], [1.591, 1.832, 12.017], [1.591, 0.0, 16.661], [1.591, 1.832, 17.098], [0.0, 1.832, 18.314], [0.0, 0.0, 14.983], [0.0, 0.0, 17.877], [1.591, 1.832, 19.992]], "layer": [0, 0, 0, 0, 0, 0, 1, 1, 1, 1, 1, 1]}, "structure": {"lattice_angstrom": [[3.1415, 0.0, 0.0], [0.0, 3.6113, 0.0], [0.0, 0.0, 27.0]], "symbols": ["Al", "O", "Al", "Cl", "O", "Cl", "Al", "O", "Al", "Cl", "O", "Cl"], "positions_angstrom": [[1.571, 0.0, 8.777], [1.571, 1.806, 9.214], [0.0, 1.806, 10.422], [0.0, 0.0, 7.104], [0.0, 0.0, 9.985], [1.571, 1.806, 12.094], [1.571, 0.0, 16.578], [1.571, 1.806, 17.014], [0.0, 1.806, 18.223], [0.0, 0.0, 14.905], [0.0, 0.0, 17.786], [1.571, 1.806, 19.896]], "layer": [0, 0, 0, 0, 0, 0, 1, 1, 1, 1, 1, 1]}, "run_times": ["r²SCAN+rVV10 relaxation of the lattice in the DFT code, 2 runs (12 atoms): 62 to 86 s each on 16 vCPUs (AMD EPYC).", "r²SCAN+rVV10 relaxation (12 atoms): 18 s on 16 vCPUs (Intel Xeon).", "r²SCAN+rVV10 relaxation, 2 runs (6 atoms): 12 s each on 4 vCPUs (AMD EPYC).", "r²SCAN+rVV10 single points, 7 runs (12 atoms): 56 to 423 s each on 16 vCPUs (AMD EPYC, Intel Xeon).", "r²SCAN+rVV10 band edges, 4 runs (6 to 12 atoms): 6 to 11 s each on 16 vCPUs (AMD EPYC).", "HSE06 band edges, 2 runs (6 to 12 atoms): 20 to 42 s each on 16 vCPUs (AMD EPYC)."]}